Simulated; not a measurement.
{"material": "A free film of non-polar orthorhombic (Pbcn) Hf0.5Zr0.5O2 with (110) faces, 6 layers of cations thick, at its crystal's own lattice, bare", "series": ["A free film of non-polar orthorhombic (Pbcn) Hf0.5Zr0.5O2 with (110) faces, at its crystal's own lattice, bare. What changes is the thickness.", "A free film of a compound in the phase non-polar orthorhombic (Pbcn) with (110) faces, 6 layers of cations thick, at its crystal's own lattice, bare. What changes is the compound."], "method": "Plane-wave PAW DFT in VASP 6.6.1, with static nuclei and a 600 eV cutoff, on a neutral periodic film of Zr12Hf12O48 with 14 Å of vacuum and a dipole correction. It was cut from the crystal's r²SCAN+rVV10 structure (indexed on a cell of 4.951, 5.693 and 5.207 Å at 90.0°, 90.7° and 90.0°), with a face of 5.207 × 7.544 Å at 90.4°. Hf and Zr fill alternate planes, which cross the film. Energies are on a 2×1 k-mesh that is shifted off Γ. Levels are on a 2×2 one with Γ, which can miss a band's edge, and so are HSE06's energies, as differences from r²SCAN+rVV10's. One-shot HSE06 is HSE06's energy and levels on r²SCAN+rVV10's orbitals, without self-consistency. There is no vibrational energy, substrate or electrode. The learned potential PET-MAD, with an electrostatic term of ours, relaxed 222 arrangements of a face on 1 cut between the layers of cations, with the inside held, and then 10 whole films. It also relaxed 5 starts made from the forms that like films take at another thickness or strain, in a smaller cell or in a like compound, or from its own with Hf and Zr exchanged. With steps from PET-MAD, r²SCAN+rVV10 relaxed 1 structure. No larger cell was searched, and no other phase unless this film or a like one fell into it. Every atom was free, with no symmetry. The other functionals' values are single points on that structure and on its crystal's. Quantum ESPRESSO's are from its version 7.5, on PseudoDojo's norm-conserving files at 90 Ry. By our own marks, a film keeps its phase if at most a twentieth of its middle layers' bonds break, as few are new, and as vectors they lie within 0.35 Å of the crystal's on average. A bond that moves by over 1.2 Å counts as broken.", "known_errors": ["r²SCAN+rVV10's bare surface energies, as means over Wulff shapes, against 17 measured on oxides, nearly all by calorimetry on powders: 28% off on average (our mark is 25%), and 7 are too large in size; the changes between them are 79% off (mark 50%), and 37 of 49 go the right way. This missed our marks. The measurements disagree too: monoclinic ZrO2 has 3.45 J/m² by its heat of solution (Radha et al., 2009), and 1.93 by that of adsorbing water (Drazin and Castro, 2015).", "r²SCAN+rVV10's shifts of the outer atoms, against 18 from diffraction on TiO2, Al2O3, MgO and ZnO: 64% off on average (our mark is 40%), and 12 are too large in size; 16 of 18 have the right sign. This missed our marks.", "The crystals' ionisation energies in HSE06, one-shot or self-consistent, against 9 from photoemission on oxides and GaN: 7% off on average (our mark is 10%), and 3 are too large in size; the changes between them are 71% off (mark 50%), and 24 of 27 go the right way. This missed our marks.", "A search with twice the effort, from another seed, found a lower form, by over 0.02 J/m², in 0 of 40 bare films that keep their phase. The largest gain was 0.00 J/m², or 0% of their mean surface energy.", "The records give the forms so found, but a film with no such start may have missed as much.", "In PBEsol, Quantum ESPRESSO's energies for each area differ from VASP's by 1.1% on average, in 82 of our bare films.", "On average over the 306 of our bare Hf0.5Zr0.5O2 films that had both, one-shot HSE06 differs from self-consistent HSE06 by 0.2% in the energy for each area, +0.05 eV (+0.6%) in the ionisation energy and +0.13 eV (+2.4%) in the gap."], "thickness_at_the_crystal's_density_nm": 2.24, "r²SCAN+rVV10_phase": "Of the 60 bonds that its middle has as cut, it has broken 0, and it has made 0 new. As vectors they lie 0.02 Å from the crystal's. The coordination there is 5.8. So it keeps its phase.", "energies": {"about": "The film's energy over that of its crystal, for the area of its two faces, so it's their mean.", "surface_energy_J_per_m2": {"r²SCAN+rVV10": 1.751, "r²SCAN": 1.548, "PBEsol": 1.411, "LDA": 1.567, "one-shot HSE06": 1.419, "PBEsol in Quantum ESPRESSO": 1.413, "spread_as_percent_of_the_main_value": 19}, "the_compound's_usual_phase": "monoclinic (P2₁/c)", "the_film's_energy_over_that_phase's_crystal_meV_per_cation": {"r²SCAN+rVV10": 489.6, "r²SCAN": 423.8, "PBEsol": 434.8, "LDA": 514.5, "one-shot HSE06": 372.5}, "its_own_crystal's_part_of_that_meV_per_cation": {"r²SCAN+rVV10": 131.8, "r²SCAN": 107.5, "PBEsol": 146.6, "LDA": 194.3, "one-shot HSE06": 82.6}}, "r²SCAN+rVV10_stress": {"about": "The film's stress beyond its crystal's, as the mean of its two faces. It's positive where a face would shrink, and x is along the cell's first axis.", "surface_stress_N_per_m": {"xx": -2.91, "yy": -0.31, "xy": 0.4}}, "levels_eV": {"the_top's_vacuum_over_the_bottom's": {"r²SCAN+rVV10": -0.01, "r²SCAN": -0.01, "PBEsol": -0.01, "LDA": -0.01}, "about_the_edges": "Against the vacuum beside each face. The film's own edges are its last filled and first empty levels, wherever in the film they lie. The crystal's edges are those of the bulk, placed by the mean potential at the middle layers' cations, so they leave out surface states and confinement.", "the_film's_own_edges": {"r²SCAN+rVV10": {"top": {"ionisation_energy": 6.65, "electron_affinity": 2.1}, "bottom": {"ionisation_energy": 6.65, "electron_affinity": 2.1}, "gap": 4.55}, "one-shot HSE06": {"top": {"ionisation_energy": 7.39, "electron_affinity": 1.61}, "bottom": {"ionisation_energy": 7.4, "electron_affinity": 1.62}, "gap": 5.78}}, "the_crystal's_edges": {"r²SCAN+rVV10": {"top": {"ionisation_energy": 6.9, "electron_affinity": 1.72}, "bottom": {"ionisation_energy": 6.91, "electron_affinity": 1.72}, "gap": 5.19}, "one-shot HSE06": {"top": {"ionisation_energy": 7.66, "electron_affinity": 1.25}, "bottom": {"ionisation_energy": 7.67, "electron_affinity": 1.26}, "gap": 6.41}}}, "r²SCAN+rVV10_structure": {"about": "Coordinations are Hoppe's effective ones, with their weighted bond lengths. An anion's charge is Bader's, with its hydrogens'. A face's anions are those down to 1.2 Å under its outer layer of cations.", "space_group_within_0.05_A": "P-1", "its_cut_leaves_two_like_faces": true, "the_crystal": {"coordination": 5.8, "bond_A": 2.089, "bader_charge_e": 2.68, "anions": ["8 O on 3 cations at 2.10 Å, -1.34 e"]}, "layers_of_cations_from_the_top": {"coordination": [5.3, 5.9, 5.8, 5.8, 5.9, 5.3], "bond_A": [2.063, 2.087, 2.089, 2.089, 2.087, 2.063], "bader_charge_e": [2.63, 2.68, 2.68, 2.68, 2.68, 2.63]}, "spacings_between_them_A": [3.721, 3.724, 3.732, 3.723, 3.721], "their_changes_from_the_crystal's_percent": [-0.4, -0.3, -0.1, -0.3, -0.4], "each_face's_anions_and_any_foreign_ones_inside": {"top": ["2 O on 2 cations at 2.00 Å, -1.25 e", "4 O on 3 cations at 2.09 Å, -1.35 e"], "bottom": ["2 O on 2 cations at 2.00 Å, -1.25 e", "4 O on 3 cations at 2.09 Å, -1.35 e"]}, "cell_A": [[5.207, 0.0, 0.0], [-0.057, 7.544, 0.0], [0.0, 0.0, 35.0]], "fractional_positions": {"O": "0.4952 0.8371 0.7999; 0.8996 0.3546 0.7995; 0.0135 0.9567 0.7837; 0.3789 0.4530 0.7826; 0.5195 0.1494 0.7538; 0.8645 0.6499 0.7518; 0.3612 0.7556 0.7308; 0.0174 0.2543 0.7306; 0.5292 0.4091 0.6957; 0.8649 0.9107 0.6955; 0.0265 0.5291 0.6731; 0.3690 0.0278 0.6731; 0.5134 0.7184 0.6466; 0.8731 0.2173 0.6462; 0.0144 0.8336 0.6250; 0.3755 0.3351 0.6244; 0.5273 0.9834 0.5888; 0.8790 0.4842 0.5883; 0.0294 0.1009 0.5665; 0.3796 0.5997 0.5663; 0.5242 0.2902 0.5400; 0.8770 0.7887 0.5400; 0.0249 0.4057 0.5183; 0.3774 0.9059 0.5182; 0.5320 0.5547 0.4818; 0.8841 0.0549 0.4817; 0.0322 0.6719 0.4600; 0.3848 0.1705 0.4600; 0.5295 0.8609 0.4337; 0.8799 0.3597 0.4334; 0.0299 0.9762 0.4117; 0.3821 0.4770 0.4112; 0.5332 0.1249 0.3757; 0.8951 0.6267 0.3750; 0.0358 0.2427 0.3538; 0.3961 0.7416 0.3534; 0.5403 0.4322 0.3269; 0.8825 0.9309 0.3269; 0.0443 0.5493 0.3045; 0.3794 0.0511 0.3043; 0.8906 0.2062 0.2695; 0.5470 0.7048 0.2692; 0.0433 0.8104 0.2483; 0.3881 0.3109 0.2461; 0.5285 0.0075 0.2174; 0.8944 0.5037 0.2163; 0.0076 0.1050 0.2006; 0.4131 0.6236 0.2001", "Zr": "0.2064 0.6966 0.7822; 0.6886 0.9057 0.7507; 0.2048 0.2707 0.6781; 0.6994 0.4821 0.6407; 0.2025 0.8384 0.5732; 0.7030 0.0514 0.5338; 0.2061 0.4096 0.4662; 0.7068 0.6222 0.4267; 0.2096 0.9776 0.3593; 0.7039 0.1890 0.3221; 0.2195 0.5548 0.2492; 0.7016 0.7644 0.2178", "Hf": "0.1735 0.2034 0.7808; 0.6980 0.4063 0.7504; 0.1857 0.7730 0.6785; 0.6961 0.9782 0.6415; 0.1998 0.3415 0.5723; 0.7033 0.5491 0.5339; 0.2059 0.9116 0.4661; 0.7093 0.1192 0.4277; 0.2130 0.4817 0.3585; 0.7233 0.6869 0.3214; 0.2098 0.0540 0.2497; 0.7344 0.2570 0.2193"}}, "run_times": ["a search of the faces with the learned potential PET-MAD, 2 runs (72 atoms): 127 to 236 s each on 16 vCPUs (AMD EPYC).", "relaxations with the learned potential PET-MAD, 2 runs (72 atoms): 60 to 67 s each on 8 vCPUs (AMD EPYC, Intel Xeon).", "a film's PBEsol single point in Quantum ESPRESSO (72 atoms): 1,168 s on 16 vCPUs (Intel Xeon).", "a crystal's PBEsol single point in Quantum ESPRESSO (12 atoms): 59 s on 8 vCPUs (Intel Xeon)."]}